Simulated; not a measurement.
{"formula": "Mn3Pd12Sn", "space_group": "P4/mmm", "property": "orbital make-up of the electronic states", "method": {"name": "r²SCAN, with Löwdin's projections of the states", "program": "our DFT code", "known_error": "In our tests on 61 crystals, our DFT code and VASP agreed within 0.05 eV on a centre and 1 point on a share nine times in ten, but another choice of orbitals often changes a share by 10 to 60% of itself, and typically moves a centre by 0.1 eV, or by 0.3 for an early metal's d and 0.7 for a metal's p."}, "notes": ["Our DFT code projects the states on free atoms' orbitals, made orthogonal by Löwdin's method, and our own script averages over energy, so counts and shares are approximate.", "A shell's centre is the mean energy of the middle 80% of its filled states, over all its element's atoms, and its marks are the means around their 10% and 90% points. Its count includes its share of the bonds, so a formally empty shell has one too.", "Energies are from the Fermi level, and states are counted down to −12 eV, or −17 for Sn 5s and Sn 5p. A shell may have gaps between its marks, so its centre is a mean and needn't be a level. Weight in a distant band can pull a mark far out, and the centre too.", "Densities of states are of both spins, and are converged to about 5%, except beside narrow peaks and in dips. Those at the Fermi level are averaged over about 0.1 eV, so beside a steep edge they take in its tail.", "The rest of the states lies in shells that aren't named, such as most elements' outer s, or in no orbital, as between the atoms. Most metals' empty p shells aren't projected on, so their neighbours' counts and shares take in part of that weight.", "These states are calculated without spin–orbit coupling, which would split Sn 5p.", "The remaining notes are on the crystal's structure and ground state.", "r²SCAN can give a metal moments that are too large, or that the real one lacks, and can choose the wrong order."], "values": {"filled_shells": {"Mn 3d": {"electrons_per_atom": 5.4, "centre_eV": -2.87, "lower_mark_eV": -4.6, "upper_mark_eV": -1.0}, "Pd 4d": {"electrons_per_atom": 9.4, "centre_eV": -2.67, "lower_mark_eV": -4.6, "upper_mark_eV": -0.8}, "Sn 5s": {"electrons_per_atom": 1.4, "centre_eV": -7.69, "lower_mark_eV": -9.6, "upper_mark_eV": -0.9}, "Sn 5p": {"electrons_per_atom": 2.4, "centre_eV": -4.27, "lower_mark_eV": -5.9, "upper_mark_eV": -1.3}}, "states_at_the_fermi_level_per_eV_per_atom": 0.76, "mean_states_per_eV_per_atom_in_ranges_from_the_fermi_level": {"−1.5 to 0 eV": 1.39, "−0.3 to 0 eV": 0.93, "0 to 0.3 eV": 0.51, "0 to 1.5 eV": 0.3}, "shares_at_the_fermi_level_percent": {"Pd 4d": 74, "Mn 3d": 6, "Sn 5p": 2, "Sn 5s": 1, "the rest": 17}, "states_at_the_fermi_level_per_eV_per_atom_of_its_element": {"Mn 3d": 0.23, "Pd 4d": 0.75, "Sn 5s": 0.16, "Sn 5p": 0.28}}, "structure": {"cell": {"a": 3.933, "c": 15.67}, "sites": [["Mn", "1a", 0, 0, 0], ["Mn", "2g", 0, 0, 0.2467], ["Pd", "1c", 0.5, 0.5, 0], ["Pd", "1d", 0.5, 0.5, 0.5], ["Pd", "2h", 0.5, 0.5, 0.2466], ["Pd", "4i", 0, 0.5, 0.1231], ["Pd", "4i", 0, 0.5, 0.3705], ["Sn", "1b", 0, 0, 0.5]], "relaxed_in": "r²SCAN", "starting_structure": "a calculated one from the Alexandria database"}, "ground_state": {"method": "r²SCAN", "program": "our DFT code", "energy_above_hull_meV_per_atom": 10, "magnetic_order": "ferromagnetic"}, "notes_on_the_results": {"notes": ["Within 1.5 eV of the Fermi level the density of states, per eV and atom and averaged over about 0.1 eV, is highest (2.02) at −1.40 eV. Within 1.5 eV of the Fermi level it is lowest (0.19) at +1.10 eV."]}, "run_times": {"this_property": ["Our DFT code, r²SCAN single point with density of states (16 atoms, 243 k-points, 1,445-point k-mesh for the density of states, spin-polarised): 82 s on 16 vCPUs (AMD EPYC)."]}}